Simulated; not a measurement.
{"formula": "Sc2CoPd", "space_group": "P4/mmm", "property": "optical response and colour of a metal", "method": {"name": "r²SCAN", "program": "dft", "known_error": "In our tests on 21 metals, its reflectance near 633 nm missed the measured one by 4 percentage points in the median, but by 19 to 28 in copper, TiN and AuAl₂, and in an earlier test by 38 in VN."}, "notes": ["The spectrum is that of independent particles, without local fields or spin–orbit coupling. The free electrons' damping isn't calculated, but taken as 0.1 eV. The transitions between bands are smeared by 0.1 eV, and their lifetimes, which would smooth peaks and dips, are left out.", "A reflectance is a flat surface's at normal incidence, and the colour is that of its mirror reflection in daylight. They and ε are means over polarisations. The film is free-standing and has that mean ε, and the sunlight is AM1.5G. The sphere is far smaller than the wavelength, and a value for a range is a mean over photon energy. The dip is the lowest clear local minimum from 390 to 750 nm, and its place is only rough.", "These are the figures of the magnetic order that is given, and can change much with that order. The plasma energy and colour can be far off if the moments are false.", "The lowest plasmon is taken as the first energy at which ε₁ rises through zero with an ε₂ under 2, or under 5 if that zero is sharp. The strongest peak of energy loss can lie far higher. Over 8 eV ε₁ often grazes zero, so the plasmon can be many eV wide, and another zero could have counted. Its energy hasn't been tested against measurement.", "The remaining notes are on the crystal's structure and ground state.", "r²SCAN can give a metal moments that are too large, or that the real one lacks, and can choose the wrong order."], "caution": "The crystal's structure or ground state is in some doubt; see the notes after the results.", "values": {"unscreened_plasma_energy_of_free_electrons_eV": 5.29, "least_unscreened_plasma_energy_over_polarisations_eV": 4.75, "polarisation_of_plasmon_and_onset": "across c", "lowest_plasmon_eV": 11.75, "interband_onset_eV": null, "reflectance_percent": {"450 nm": 46, "550 nm": 38, "633 nm": 44, "650 nm": 46}, "permittivity_at_633_nm": {"ε1": -0.09, "ε2": 11}, "dip_in_reflectance": {"wavelength_nm": 550, "reflectance_percent": 38}, "interband_ε2": {"0.5 eV": 18, "0.75 eV": 18, "1 eV": 18, "1.25 eV": 20, "1.5 eV": 16, "2 eV": 10, "3 eV": 12, "5 eV": 10}, "plasmonic_quality_−ε1/ε2_at_633_nm": 0.01, "colour_CIELAB": {"L*": 70, "a*": 4, "b*": -6, "C*": 8}, "sunlight_absorbed_by_an_opaque_piece_percent": 46, "daylight_through_a_10_nm_film_percent": 37, "width_of_hyperbolic_range_eV": 0.0, "absorption_of_a_small_sphere_in_water_um2_per_um3": {"400 to 700 nm": 18, "700 to 1350 nm": 8.1}, "mean_interband_ε2_from_800_to_2500_nm": 18}, "structure": {"cell": {"a": 3.226, "c": 6.434}, "sites": [["Sc", "2g", 0, 0, 0.2369], ["Co", "1c", 0.5, 0.5, 0], ["Pd", "1d", 0.5, 0.5, 0.5]], "relaxed_in": "r²SCAN", "starting_structure": "a calculated one from the Alexandria database"}, "ground_state": {"method": "r²SCAN", "program": "dft", "energy_above_hull_meV_per_atom": 0, "magnetic_order": "ferromagnetic"}, "notes_on_the_results": {"notes": ["The free electrons' plasma energy is 5.29 eV (5.5 across c and 4.8 along c). The plasmon is given for light polarised across c, where the crystal conducts best. That polarisation's ε₁ first rises through zero at 1.96 eV, but with an ε₂ of 9.9 that is too damped to count as a plasmon. The lowest zero that is sharp, or has little loss, is the plasmon at 11.75 eV.", "Up to 8 eV, the mean ε₂ of the transitions between bands has local peaks of 19 at 1.2 eV and 14 at 2.6 eV. For light polarised across c, the ε₂ of the transitions between bands is already over 1 at 0.3 eV, the lowest energy that is looked at, so no onset is given. A clear window, in which it stays under 1 just above the plasmon, is looked for only where the plasmon lies under 5 eV.", "At 633 nm, depending on the polarisation, it reflects 42% across c and 46% along c, a contrast of 4 points.", "Between 0.5 and 5 eV, a small sphere of it in water absorbs with its most prominent peak at 1.96 eV, where its cross-section for each volume is 18 μm² per μm³ and ε is −0.07 + 10i. By 5 eV that cross-section has risen further, to 53. The sphere's plasmon needs ε₁ near −3.5 and a small ε₂.", "From 4.34 eV to 4.79 eV, ε₁ is negative for one polarisation and positive for another, and that is the widest of several such stretches. But to count as hyperbolic it has to be larger in size than ε₂ in both, and no such range is 0.05 eV wide. Within that stretch it comes nearest at 4.66 eV, where ε is −2.1 + 11i across c and 2.2 + 12i along c.", "The remaining notes are on the crystal's structure and ground state.", "Learned potentials relaxed some other structures of this formula and put them higher, and DFT didn't calculate them, so one may still be lower."]}, "run_times": {"this_property": ["r²SCAN single point with independent-particle optics (4 atoms, 3,600 k-points, 41 empty bands, spin-polarised): 27 min on 4 vCPUs (AMD EPYC)."]}}